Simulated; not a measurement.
{"formula": "PrScO3", "space_group": "Pnma", "property": "the gap and the moments in a hybrid functional", "method": {"name": "a hybrid functional, starting from the crystal as relaxed in r²SCAN", "program": "dft", "settings": {"hybrid": "B3LYP"}, "run_in": "B3LYP", "as_run": ["The DFT code calculated the crystal as relaxed in r²SCAN, with no atom moved, in B3LYP, which has 20% exact exchange at every range, with parameters fitted to molecules."], "in_general": "Bands and any moments are made self-consistent in the hybrid from the ground state's magnetic order, with atoms held and without spin–orbit coupling. The less a crystal screens, the more exact exchange it needs. In our tests against 125 nonmagnetic solids' measured gaps, HSE06 was mostly nearer where PBE0 gave under 5 eV, which averaged 0.5 too wide. PBE0 was nearer above. Beyond 6.5 eV both fell short. The DFT code gives the levels and the moments, and our own scripts find the band edges among them.", "caveats": ["The 4f electrons of Pr are held in the core, so these bands lack their levels, some of which may really lie inside a gap.", "Our PAW files hold the 4f electrons of Pr in the core, as those of a trivalent ion, so its 4f moments and levels are left out unless a method treats that shell by name."]}, "notes": ["The DFT code calculated the crystal as relaxed in r²SCAN, with no atom moved, in B3LYP, which has 20% exact exchange at every range, with parameters fitted to molecules.", "The 4f electrons of Pr are held in the core, so these bands lack their levels, some of which may really lie inside a gap."], "values": {"band_gap_by_B3LYP_in_eV": 6.36}, "structure": {"cell": {"a": 5.812, "b": 8.054, "c": 5.618}, "sites": [["Pr", "4c", 0.0536, 0.25, 0.4855], ["Sc", "4a", 0, 0, 0], ["O", "4c", 0.4638, 0.25, 0.603], ["O", "8d", 0.2023, 0.5548, 0.7017]], "relaxed_in": "r²SCAN", "starting_structure": "a measured one from the Crystallography Open Database"}, "notes_on_the_results": {"notes": ["Band gap (B3LYP): 6.36 eV, direct, at Γ. r²SCAN's own gap is 4.88 eV, and direct."]}, "run_times": {"this_calculation": ["B3LYP single point with band energies (20 atoms, 24 k-points, bands at 6 k-points): 72 s on 16 vCPUs (AMD EPYC)."]}}